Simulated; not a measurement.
{"formula": "SrPt2AlGe", "space_group": "P4/nmm", "property": "orbital make-up of the electronic states", "method": {"name": "r²SCAN, with Löwdin's projections of the states", "program": "our DFT code", "known_error": "In our tests on 61 crystals, our DFT code and VASP agreed within 0.05 eV on a centre and 1 point on a share nine times in ten, but another choice of orbitals often changes a share by 10 to 60% of itself, and typically moves a centre by 0.1 eV, or by 0.3 for an early metal's d and 0.7 for a metal's p."}, "notes": ["Our DFT code projects the states on free atoms' orbitals, made orthogonal by Löwdin's method, and our own script averages over energy, so counts and shares are approximate.", "A shell's centre is the mean energy of the middle 80% of its filled states, over all its element's atoms, and its marks are the means around their 10% and 90% points. Its count includes its share of the bonds, so a formally empty shell has one too.", "Energies are from the Fermi level, and states are counted down to −12 eV, or −17 for Al 3p, Ge 4s and Ge 4p. A shell may have gaps between its marks, so its centre is a mean and needn't be a level. Weight in a distant band can pull a mark far out, and the centre too.", "Densities of states are of both spins, and are converged to about 5%, except beside narrow peaks and in dips. Those at the Fermi level are averaged over about 0.1 eV, so beside a steep edge they take in its tail.", "The rest of the states lies in shells that aren't named, such as most elements' outer s, or in no orbital, as between the atoms. Most metals' empty p shells aren't projected on, so their neighbours' counts and shares take in part of that weight.", "The empty d shell of Sr is projected on for the shares, and not for the counts.", "The d shell of Sr is wide enough to take in part of the neighbours' states, so its weight at the Fermi level can be too high.", "These states are calculated without spin–orbit coupling, which would split Pt 5d."], "structure": {"origin_choice": 2, "cell": {"a": 4.286, "c": 10.685}, "sites": [["Sr", "2c", 0.25, 0.25, 0.2454], ["Pt", "2a", 0.75, 0.25, 0], ["Pt", "2c", 0.25, 0.25, 0.6297], ["Al", "2b", 0.75, 0.25, 0.5], ["Ge", "2c", 0.25, 0.25, 0.8728]], "relaxed_in": "r²SCAN", "starting_structure": "a calculated one from the Open Quantum Materials Database"}, "values": {"filled_shells": {"Pt 5d": {"electrons_per_atom": 9.1, "centre_eV": -3.79, "lower_mark_eV": -5.4, "upper_mark_eV": -2.1}, "Al 3p": {"electrons_per_atom": 2.2, "centre_eV": -3.49, "lower_mark_eV": -7.0, "upper_mark_eV": -0.3}, "Ge 4s": {"electrons_per_atom": 1.6, "centre_eV": -9.16, "lower_mark_eV": -10.7, "upper_mark_eV": -2.4}, "Ge 4p": {"electrons_per_atom": 3.0, "centre_eV": -3.8, "lower_mark_eV": -6.1, "upper_mark_eV": -0.6}}, "states_at_the_fermi_level_per_eV_per_atom": 0.54, "mean_states_per_eV_per_atom_in_ranges_from_the_fermi_level": {"−1.5 to 0 eV": 0.41, "−0.3 to 0 eV": 0.6, "0 to 0.3 eV": 0.51, "0 to 1.5 eV": 0.42}, "shares_at_the_fermi_level_percent": {"Pt 5d": 30, "Al 3p": 22, "Ge 4p": 18, "Sr 4d": 17, "Ge 4s": 2, "the rest": 11}, "states_at_the_fermi_level_per_eV_per_atom_of_its_element": {"Sr 4d": 0.45, "Pt 5d": 0.4, "Al 3p": 0.6, "Ge 4s": 0.051, "Ge 4p": 0.49}}, "ground_state": {"method": "r²SCAN", "program": "our DFT code", "energy_above_hull_meV_per_atom": 78, "magnetic_order": "none"}, "notes_on_the_results": {"notes": ["Within 1.5 eV of the Fermi level the density of states, per eV and atom and averaged over about 0.1 eV, is highest (0.63) at −0.25 eV. It stays above half of that from −0.88 to +1.18 eV. Within 1.5 eV of the Fermi level it is lowest (0.27) at the upper end of that range."]}, "run_times": {"this_property": ["Our DFT code, r²SCAN single point with density of states, 2 runs (10 atoms, 256 k-points, 1,350-point k-mesh for the density of states): 17 s each on 16 vCPUs (AMD EPYC).", "Of these, the runs added for the analysis of the shells (methods run: r²SCAN) used 4.5 vCPU-minutes.", "Of these, the runs added for the analysis of the Fermi level (methods run: r²SCAN) used 4.5 vCPU-minutes.", "A calculation may also rest on runs that weren't added for it."]}}